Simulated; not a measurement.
{"formula": "ThC2", "space_group": "C2/c", "property": "relaxed structure and ground state", "method": {"name": "r²SCAN+rVV10", "program": "dft", "spin_orbit_shift_from": {"band gap": "r²SCAN+rVV10+SOC", "formation energy": "r²SCAN+rVV10+SOC"}, "in_general": "The crystal is relaxed with density functional theory in a plane-wave PAW code, using r²SCAN+rVV10, with spin. That is r²SCAN, a meta-GGA functional, with the nonlocal rVV10 term for dispersion forces. DFT starts from a learned potential's guess (PET-MAD or PET-OMat) where that lies near the starting structure, and from the starting structure too where the guess goes far. A few collinear magnetic orders are tried wherever a moment survives, and the relaxation keeps the starting symmetry unless such an order lowers it. All this is at 0 K, for perfectly ordered crystals, without zero-point energy, spin–orbit coupling or a Hubbard U."}, "notes": ["Thorium has no stable isotope, so this crystal is radioactive."], "values": {"volume_Å3_per_atom": 15.51, "density_g_per_cm3": 9.14, "formation_energy_eV_per_atom": -0.404, "cohesive_energy_eV_per_atom": 7.66, "band_gap_eV": 0.0, "formation_energy_with_spin_orbit_eV_per_atom": -0.398, "band_gap_with_spin_orbit_eV": 0.0, "magnetic_order": "none"}, "structure": {"cell": {"a": 6.711, "b": 4.243, "c": 6.725, "beta": 103.67}, "sites": [["Th", "4e", 0, 0.2075, 0.25], ["C", "8f", 0.1992, 0.3683, 0.9472]], "relaxed_in": "r²SCAN+rVV10", "starting_structure": "a calculated one from the Materials Project", "before_relaxation": {"space_group": "C2/c", "cell": {"a": 6.728, "b": 4.269, "c": 6.728, "beta": 103.74}, "sites": [["Th", "4e", 0, 0.2111, 0.25], ["C", "8f", 0.1994, 0.3677, 0.9469]]}}, "notes_on_the_results": {"notes": ["Relaxed ThC₂: space group C2/c, 6 atoms in the primitive cell, 15.51 Å³ per atom, 9.14 g/cm³", "Neighbours: Th has 10 C at 2.44 to 2.95 Å and 6 Th (2 at 3.80 and 4 at 3.97 Å). C has 1 C at 1.32 Å and 5 Th at 2.44 to 2.95 Å.", "Formation energy: −0.404 eV per atom, from fcc Th (space group Fm-3m) and graphite (space group P6_3/mmc).", "Cohesive energy: 7.66 eV per atom, from free atoms. The elements' own are Th 6.35, C 7.71. Th's measured enthalpy of sublimation is 6.2 eV (the OECD NEA's Chemical Thermodynamics). The method's error in an element's own can carry over to a compound's. The calculated values leave out spin–orbit coupling, which hardly changes the cohesive energy of this crystal. That estimate combines the change in its formation energy with those in the elements' own cohesive energies.", "Magnetism: no moments. No lower state came from starting with parallel spins.", "Band gap (r²SCAN+rVV10): none, so it is a metal. The density of states at the Fermi level, averaged over about 0.1 eV, is 0.33 per eV per atom.", "In r²SCAN+rVV10 it is a metal with spin–orbit coupling and without it. The coupling hardly changes the density of states at the Fermi level.", "In r²SCAN+rVV10 the coupling raises the formation energy by 0.006 eV per atom, to −0.398."]}, "run_times": {"this_calculation": ["r²SCAN+rVV10 single point, 5 runs (6 atoms): from 8 s (405 k-points, light settings) to 22 s (405 k-points, spin-polarised, light settings) on 4 vCPUs, summing to 62 s.", "r²SCAN+rVV10 relaxation (6 atoms, 486 k-points, 6 steps): 7 s on 16 vCPUs (AMD EPYC).", "r²SCAN+rVV10 relaxation (6 atoms, 1,014 k-points, 7 steps): 4 s on one H100 GPU.", "r²SCAN+rVV10 single point with band energies (6 atoms, 500 k-points, bands at 649 k-points): 42 s on 4 vCPUs (Intel Xeon).", "r²SCAN+rVV10 single point with density of states (6 atoms, 240 k-points, 1,920-point k-mesh for the density of states): 28 s on 4 vCPUs (Intel Xeon Platinum 8488C).", "r²SCAN+rVV10+SOC single point with density of states (6 atoms, 240 k-points, 1,920-point k-mesh for the density of states): 15 s on 16 vCPUs (AMD EPYC).", "Together these used 15 vCPU-minutes and 4 s of an H100."]}}